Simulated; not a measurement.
{"formula": "CsH2BrF8", "space_group": "C2/m", "property": "band gap", "method": {"name": "HSE06, without phonons or spin–orbit coupling, but for the values that name the coupling", "program": "dft"}, "notes": ["HSE06's band edges were sought on its k-mesh, at points where the ground state's bands lie at or near their edges, and where its own levels pointed to a narrower gap. So a place that symmetry doesn't fix is usually taken from those bands, and is only rough.", "Coordinates of k are in the reciprocal axes of the conventional cell."], "values": {"band_gap_eV": 4.96, "gap_type": "indirect", "valence_top_at": "near k = (0, 0.55, 0.5)", "conduction_bottom_at": "zone-boundary point k = (0, 0, 0.5)", "least_direct_gap_eV": 5.04, "least_direct_gap_at": "zone-boundary point k = (0.5, 0.5, −0.5)", "band_gap_with_spin_orbit_eV": 4.87}, "structure": {"cell": {"a": 8.936, "b": 5.573, "c": 8.315, "beta": 103.93}, "sites": [["Cs", "2a", 0, 0, 0], ["H", "4i", 0.2964, 0, 0.7515], ["Br", "2c", 0, 0, 0.5], ["F", "4i", 0.2194, 0, 0.5547], ["F", "4i", 0.3219, 0, 0.8694], ["F", "8j", 0.0043, 0.2337, 0.6626]], "relaxed_in": "r²SCAN", "starting_structure": "a calculated one from the Alexandria database"}, "ground_state": {"method": "r²SCAN", "program": "dft", "energy_above_hull_meV_per_atom": 32, "band_gap_eV": 4.02, "magnetic_order": "none"}, "notes_on_the_results": {"notes": ["The gap with spin–orbit coupling is HSE06's, less the 0.09 eV that the coupling takes from the gap in r²SCAN on this structure."], "on_the_method": {"known_error": "In our tests on ten ionic halides to which it gave 4 to 6 eV, HSE06 was 1.1 to 2.6 eV narrower than the measured band gap."}}, "run_times": {"this_property": ["HSE06 single point with band energies (12 atoms, 30 k-points, bands at 5 k-points): 16 s on 16 vCPUs (Intel Xeon).", "r²SCAN+SOC single point with band energies (12 atoms, 48 k-points, with a search for the band edges over many further k-points): 10 s on 16 vCPUs (Intel Xeon).", "Together these used 6.9 vCPU-minutes.", "Of these, the runs added for a study of the band edges with spin–orbit coupling (methods run: r²SCAN+SOC) used 2.7 vCPU-minutes.", "A calculation may also rest on runs that weren't added for it."]}}